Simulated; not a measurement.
{"formula": "SnVBr4", "space_group": "P2/m", "property": "orbital make-up of the electronic states", "method": {"name": "r²SCAN+U+rVV10 (U = 1 eV on V), with Löwdin's projections of the states", "program": "our DFT code", "known_error": "In our tests on eleven compounds of Cr to Ni, VASP's U, which acts on other orbitals than our DFT code's, gave the d states 1 to 9 points more of the valence edge, in one made the lowest empty state another band's, and moved the d states' centre up by up to 0.4 eV and the anion's p down by up to 0.6 in the five where those were compared, while another choice of orbitals often changes a share by 10 to 60% of itself."}, "notes": ["Our DFT code projects the states on free atoms' orbitals, made orthogonal by Löwdin's method, and our own script averages over energy, so counts and shares are approximate.", "A shell's centre is the mean energy of the middle 80% of its filled states, over all its element's atoms, and its marks are the means around their 10% and 90% points. Its count includes its share of the bonds, so a formally empty shell has one too.", "Energies are from the valence-band top, and states are counted down to −17 eV. A shell may have gaps between its marks, so its centre is a mean and needn't be a level. Weight in a distant band can pull a mark far out, and the centre too.", "The U lowers the filled states of the shell that it acts on and raises the empty ones, so these figures depend on its size.", "The shares of the highest filled and the lowest empty state are means over any states that are degenerate with them. Those within 0.3 eV can differ, since a flatter band nearby can outweigh that state.", "The rest of the states lies in shells that aren't named, such as most elements' outer s, or in no orbital, as between the atoms. Most metals' empty p shells aren't projected on, so their neighbours' counts and shares take in part of that weight.", "These states are calculated without spin–orbit coupling, which would split Br 4p and Sn 5p.", "The remaining notes are on the crystal's structure and ground state.", "In our tests on five chlorides and bromides, the gap in r²SCAN with a U was up to 1.5 eV too narrow.", "r²SCAN+U+rVV10 can choose the wrong magnetic order, or give one to a crystal that really has none."], "caution": "The crystal's structure or ground state is in some doubt; see the notes after the results.", "structure": {"cell": {"a": 6.217, "b": 3.975, "c": 7.21, "beta": 91.92}, "sites": [["Sn", "1a", 0, 0, 0], ["V", "1f", 0, 0.5, 0.5], ["Br", "2m", 0.2377, 0, 0.3632], ["Br", "2n", 0.2632, 0.5, 0.8022]], "relaxed_in": "r²SCAN+U+rVV10 (U = 1 eV on V)", "starting_structure": "a calculated one from the Open Quantum Materials Database"}, "values": {"filled_shells": {"Sn 5s": {"electrons_per_atom": 2.0, "centre_eV": -5.77, "lower_mark_eV": -7.9, "upper_mark_eV": -0.9}, "Sn 5p": {"electrons_per_atom": 1.5, "centre_eV": null, "lower_mark_eV": null, "upper_mark_eV": -3.0}, "V 3d": {"electrons_per_atom": 3.6, "centre_eV": -1.29, "lower_mark_eV": -3.8, "upper_mark_eV": -0.4}, "Br 4p": {"electrons_per_atom": 5.4, "centre_eV": -3.43, "lower_mark_eV": -4.9, "upper_mark_eV": -2.0}}, "shares_within_0.3_eV_of_the_valence_band_top_percent": {"V 3d": 53, "Br 4p": 36, "Sn 5s": 9, "the rest": 1}, "shares_within_0.3_eV_of_the_conduction_band_bottom_percent": {"Sn 5p": 56, "Br 4p": 18, "V 3d": 17, "the rest": 9}, "shares_of_the_highest_filled_state_percent": {"V 3d": 55, "Br 4p": 36, "Sn 5s": 8, "the rest": 1}, "shares_of_the_lowest_empty_state_percent": {"Sn 5p": 75, "Br 4p": 13, "the rest": 12}, "other_spins_edge_below_the_valence_band_top_eV": 0.56, "other_spins_edge_above_the_conduction_band_bottom_eV": 0.05, "top_and_bottom_have_opposite_spins": false}, "ground_state": {"method": "r²SCAN+U+rVV10", "program": "our DFT code", "energy_above_hull_meV_per_atom": 53, "magnetic_order": "ferromagnetic", "kind_of_order_is_decided_in_this_method": false}, "notes_on_the_results": {"notes": ["Part of Sn 5p lies far down, among the s bands, which pull its lower mark down to −15.4 eV, and can pull its centre too, which comes out at −5.30 eV, so neither is given as a value.", "The remaining notes are on the crystal's structure and ground state.", "The magnetic order is undecided, since the lowest states are too close to rank with confidence.", "The gap depends on the order: in r²SCAN+U+rVV10 and on the same k-points, another state, with opposed spins and no net moment, has a gap that is 0.18 eV wider."]}, "run_times": {"this_property": ["Our DFT code, r²SCAN+U+rVV10 single point with density of states (6 atoms, 112 k-points, 1,008-point k-mesh for the density of states, spin-polarised): 36 s on 16 vCPUs (Intel Xeon)."]}}